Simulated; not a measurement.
{"formula": "AgCl4F", "space_group": "C2/c", "property": "spin–orbit splittings at the band edges", "method": {"name": "r²SCAN with spin–orbit coupling", "program": "dft", "known_error": "In our tests on 11 semiconductors with no atom heavier than tellurium, r²SCAN's split-off energies were typically 5% under the measured ones (in Carrier and Wei, arXiv:cond-mat/0403409), while its gaps are usually too narrow, and its spin splittings have had only one test against measurement (Sakano et al., arXiv:1205.3005)."}, "notes": ["The bands, and so the gap, were made self-consistent with spin–orbit coupling, with no atom moved.", "The crystal has an inversion, which with time reversal keeps every level twofold, so no band's spins are split.", "Coordinates of k are in the reciprocal axes of the conventional cell.", "The remaining notes are on the crystal's structure and ground state.", "r²SCAN+rVV10 puts Cu's and Ag's filled d levels too high, so such a compound's gap is typically 1 to 2 eV too narrow, and can close."], "caution": "The crystal's structure or ground state is in some doubt; see the notes after the results.", "structure": {"cell": {"a": 10.805, "b": 16.992, "c": 3.91, "beta": 124.45}, "sites": [["Ag", "4e", 0, 0.1826, 0.25], ["Cl", "8f", 0.1666, 0.3401, 0.771], ["Cl", "8f", 0.185, 0.084, 0.2288], ["F", "4e", 0, 0.7461, 0.25]], "relaxed_in": "r²SCAN+rVV10", "starting_structure": "a calculated one from the Alexandria database"}, "values": {"r²SCAN_gap_without_the_coupling_eV": 1.57, "r²SCAN_gap_with_the_coupling_eV": 1.55, "valence_top_at": "zone-boundary point k = (0, 1, 0)", "conduction_bottom_at": "zone-boundary point k = (0, 1, 0)", "valence_spin_splitting_meV": 0, "valence_spin_splitting_coefficient_α_eV_Å": 0, "conduction_spin_splitting_meV": 0, "conduction_spin_splitting_coefficient_α_eV_Å": 0}, "ground_state": {"method": "r²SCAN+rVV10", "program": "dft", "energy_above_hull_meV_per_atom": 138, "magnetic_order": "none"}, "notes_on_the_results": {"notes": ["Without the coupling, neither edge is a threefold level that lies clear of the other bands, so no split-off energy is given.", "The remaining notes are on the crystal's structure and ground state.", "The crystal's relaxation moved far from the starting structure.", "Another structure of this formula, one from Alexandria in space group P-1, lies 32 meV per atom below the crystal."]}, "run_times": {"this_property": ["r²SCAN single point, 2 runs (12 atoms): 12 s (45 k-points) and 37 s (150 k-points) on 4 vCPUs (Intel Xeon).", "r²SCAN single point with band energies (12 atoms, 45 k-points, bands at 65 k-points): 7 s on 16 vCPUs (Intel Xeon).", "r²SCAN single point with band energies (12 atoms, 45 k-points, bands at 5 k-points): 13 s on 4 vCPUs (Intel Xeon).", "r²SCAN+SOC single point with band energies (12 atoms, 45 k-points, with a search for the band edges over many further k-points): 7 s on 16 vCPUs (AMD EPYC).", "Together these used 7.9 vCPU-minutes."]}}